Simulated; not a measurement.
{"formula": "NaScO2", "space_group": "R-3m", "property": "Seebeck coefficient against doping and temperature", "of": {"carriers": "holes"}, "method": {"name": "Boltzmann equation at a constant relaxation time, on r²SCAN's bands with spin–orbit coupling", "program": "The DFT code and BoltzTraP2 26.3.1", "known_error": "In our only tests with gaps over 1 eV in r²SCAN, on three oxides and TiCoSb, whose gaps reach 2.2 eV, it fell short of all 14 measured coefficients, typically by a third."}, "notes": ["BoltzTraP2 interpolated the bands from 272 k-points that symmetry leaves distinct, and misses further points near the edges by about 1 meV.", "Each mass is that of one parabolic band with as many holes and the same conductivity or Seebeck coefficient.", "The values without an axis are for grains of all orientations side by side.", "While one sign of carrier conducts, the coefficient depends on how the relaxation time changes with energy, and not on its length. The second set of values has scattering in proportion to the density of states, which in doped crystals missed measurements by more, nearly always falling short, and sometimes had the wrong sign.", "Doping only moves the Fermi level in the static crystal's bands, which is crude at 10²¹ per cm³. Phonon drag and polarons are left out, and whether the crystal can be so doped or so heated isn't calculated.", "The remaining notes are on the crystal's structure and ground state.", "The gap in r²SCAN is typically 20 to 30% too narrow, by our tests."], "caution": "Some of these results are doubtful; see the notes after them.", "values": {"net_doping_per_cm3": [1e+18, 1e+19, 1e+20, 1e+21], "seebeck_coefficient_microvolt_per_K": {"300 K": [695, 498, 309, 150], "600 K": [808, 610, 413, 224], "900 K": [861, 663, 465, 271]}, "seebeck_coefficient_with_scattering_by_density_of_states_microvolt_per_K": {"300 K": [564, 368, 187, 69], "600 K": [710, 512, 318, 149], "900 K": [787, 589, 392, 207]}, "seebeck_coefficient_by_axis_microvolt_per_K": {"a": {"300 K": [688, 491, 301, 141], "600 K": [802, 604, 407, 219], "900 K": [860, 662, 464, 270]}, "c": {"300 K": [771, 574, 385, 209], "600 K": [846, 648, 450, 249], "900 K": [869, 671, 472, 272]}}, "conductivity_over_relaxation_time_1e18_per_ohm_m_s": {"300 K": [0.015, 0.15, 1.4, 13], "600 K": [0.012, 0.12, 1.2, 11], "900 K": [0.01, 0.1, 1.0, 9.8]}, "conductivity_over_relaxation_time_by_axis_1e18_per_ohm_m_s": {"a": {"300 K": [0.02, 0.2, 2.0, 17], "600 K": [0.015, 0.15, 1.5, 14], "900 K": [0.013, 0.13, 1.3, 12]}, "c": {"300 K": [0.0038, 0.039, 0.4, 5.2], "600 K": [0.0052, 0.052, 0.52, 5.4], "900 K": [0.0049, 0.049, 0.49, 4.9]}}, "fermi_level_below_the_valence_band_top_eV": {"300 K": [-0.13, -0.07, 0.0, 0.08], "600 K": [-0.34, -0.22, -0.1, 0.03], "900 K": [-0.57, -0.39, -0.21, -0.03]}, "conductivity_mass_in_electron_masses": {"300 K": [1.9, 1.9, 1.9, 2.1], "600 K": [2.4, 2.4, 2.4, 2.5], "900 K": [2.8, 2.8, 2.8, 2.9]}, "seebeck_mass_in_electron_masses": {"300 K": [4.8, 4.8, 5.1, 6.1], "600 K": [5.7, 5.7, 5.8, 5.9], "900 K": [5.8, 5.8, 5.8, 5.8]}, "highest_power_factor_over_relaxation_time_1e10_W_per_m_K2_s": {"300 K": 30, "600 K": 57, "900 K": 72}, "doping_at_that_power_factor_per_cm3": {"300 K": 1e+21, "600 K": 1e+21, "900 K": 1e+21}, "seebeck_coefficient_at_that_power_factor_microvolt_per_K": {"300 K": 150, "600 K": 224, "900 K": 271}, "gap_of_these_bands_eV": 4.58}, "structure": {"cell": {"a": 3.156, "c": 16.187}, "sites": [["Na", "3a", 0, 0, 0], ["Sc", "3b", 0, 0, 0.5], ["O", "6c", 0, 0, 0.2349]], "relaxed_in": "r²SCAN", "starting_structure": "a measured one from the Crystallography Open Database"}, "ground_state": {"method": "r²SCAN", "program": "dft", "energy_above_hull_meV_per_atom": 0, "magnetic_order": "none"}, "notes_on_the_results": {"notes": ["The bands have a gap of 4.58 eV, against a gap of 4.59 eV without spin–orbit coupling.", "Within 0.3 eV of their top, the valence bands have maxima at Γ (one valley), at Γ (one valley, 0.03 eV lower), at a point near k = (0.11, 0.1, 0.01) (one valley, 0.09 eV lower) and at a point near k = (0.04, 0.04, 0) (one valley, 0.24 eV lower). Here k is in the reciprocal axes of the conventional cell. Valleys with a barrier of under 15 meV between them count as one.", "The highest power factor is sought among the dopings of 10¹⁷ to 10²¹ per cm³ that give the coefficient the carriers' own sign, and leave the Fermi level within 0.5 eV of the gap. At 300, 600 and 900 K it is still rising at one of those limits.", "The remaining notes are on the crystal's structure and ground state.", "Learned potentials relaxed some other structures of this formula and put them higher, and DFT didn't calculate them, so one may still be lower."]}, "run_times": {"this_property": ["r²SCAN+SOC single point with band energies, 2 runs (4 atoms, 196 k-points): 6 s (bands at 15 k-points) and 11 s (bands at 98 k-points) on 4 vCPUs (AMD EPYC).", "r²SCAN+SOC single point with band energies (4 atoms, 196 k-points, bands at 199 k-points): 7 s on 16 vCPUs (AMD EPYC).", "BoltzTraP2, band interpolation and Boltzmann transport (4 atoms, 5 bands, 272 irreducible k-points): 8 s on 4 vCPUs (AMD EPYC).", "BoltzTraP2, band interpolation and search for valleys (4 atoms, 5 bands, 272 irreducible k-points): 7 s on 4 vCPUs (AMD EPYC).", "Together these used 4.0 vCPU-minutes."]}}